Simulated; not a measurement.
{"guest": "Sb", "face": "δ-Ni₂Si(100)", "about": "Sb in place of Si, from the face inwards. That bears on whether it gathers at the face of a growing film of Ni2Si, or is buried in it. The face was cut from the crystal with a = 5.02, b = 3.71, c = 7.04 Å, with Ni outermost.", "method": "Plane-wave PAW DFT in VASP 6.6.1, with its usual datasets at 450 eV. rev-vdW-DF2 made the structures, from the proposals of the learned potential PET-MAD. RPBE, BEEF-vdW and r²SCAN+rVV10 are single points on those, with all lengths scaled to each one's own lattice. The face is an ideal one, in a small cell with no other defect, and energies are electronic unless they say otherwise. The slab is Ni40Si20, 11.9 Å thick with its lowest 24 atoms held, in a cell of 0.52 nm² by 25.6 Å. Its k-mesh is 3×3 for structures and 4×5 shifted for energies, which are extrapolated from a Gaussian smearing of 0.2 eV, and have a dipole correction. The slab's runs have no spin, and each state was tested for a magnet from one start in rev-vdW-DF2. As the clean slab relaxed, an atom moved by 0.44 Å from the ideal cut. Against rev-vdW-DF2's, lengths are +1.2% in RPBE, +0.7% in BEEF-vdW, -0.9% in r²SCAN+rVV10. The guest is counted from SbH3 less 3/2 H2, in the gas, and the atom that it replaces from solid Si, which needn't be in equilibrium with this compound.", "search": "One Si atom was replaced in each of 3 of its planes. At each site, PET-MAD relaxed 32 starts up to 1.5 Å off the site, and DFT the lowest one or two that stayed within 2.4 Å of it and left the other atoms on theirs. Any structure in which whole planes of the film had slid was set aside, even if lower, since these values are for the unfaulted film. The guest may be lower between the atoms, on top of the face, or where a neighbour has filled the site, none of which is sought here, and nor is any barrier.", "known_errors": ["Our check against measurements, mostly quoted ones, had only lone atoms in pure metals, with no halogen and only two on a lattice site. It added the interstitials' zero-point energies. For the deepest H's energy against the enthalpy of solution in the bulk, in 14 cases (H), rev-vdW-DF2 was off by a mean 0.11 eV (24% of their mean size), and by 21% in the changes between them, which met our mark. The first figure is 42% in RPBE, 52% in BEEF-vdW and 23% in r²SCAN+rVV10. For the face's state against the deepest, beside the enthalpy of segregation, in 15 cases (C, S, Si and H), rev-vdW-DF2 was off by a mean 0.29 eV (23% of their mean size), and by 56% in the changes between them, which missed our mark. The first figure is 25% in RPBE, 25% in BEEF-vdW and 30% in r²SCAN+rVV10. Those on a lattice site were off by 0.70 eV (50%) and 0.75 eV (79%), against measurements that we had marked beforehand as weak.", "In random samples, the differences between a case's states and tops moved by a mean 0.01 eV (1% of their mean size) and at most 0.10 eV, in 174 cases, with two more k-points each way in rev-vdW-DF2. Lone atoms' formation energies then moved by a mean 0.01 eV (1% of their mean size) and at most 0.14 eV, in 171 cases. The Bader charges' grid wasn't tested.", "Our DFT code, a second code with its own datasets, differed on the energies between states and tops by a mean 0.02 eV (1% of their mean size) and at most 0.14 eV, in 122 cases, and in r²SCAN+rVV10 by a mean 0.02 eV (1% of their mean size) and at most 0.15 eV, in 122 cases. It didn't repeat the formation energies.", "On lattice sites, a larger slab moved those differences in rev-vdW-DF2 by a mean 0.11 eV (13% of their mean size) and at most 0.53 eV, in 18 cases, and the formation energies by a mean 0.09 eV (5% of their mean size) and at most 0.59 eV, in 20 cases.", "Between the atoms, a larger slab moved those differences in rev-vdW-DF2 by a mean 0.08 eV (4% of their mean size) and at most 0.37 eV, in 9 cases, and the formation energies by a mean 0.05 eV (4% of their mean size) and at most 0.20 eV, in 9 cases.", "With three times the starts, on the same potential, 1 of 119 states and 1 of 15 tops were new or over 0.05 eV lower."], "sites": [{"site_under_the_outermost_atoms_Å": 0.6, "the_guest_lies": "beside or over the vacancy, rather than in it", "formation_energy_eV": {"rev-vdW-DF2": -1.52, "RPBE": -1.04, "BEEF-vdW": -1.42, "r²SCAN+rVV10": -1.5, "range": "0.48 eV, 35% of their mean size", "signs": "agree"}, "energy_over_that_at_3.5_Å_eV": {"rev-vdW-DF2": -1.86, "RPBE": -1.84, "BEEF-vdW": -1.88, "r²SCAN+rVV10": -2.11, "range": "0.27 eV, 14% of their mean size", "signs": "agree"}, "in_rev-vdW-DF2": {"move_off_the_site_Å": 1.1, "height_over_the_clean_face's_outermost_atoms_Å": 0.49, "nearest_neighbours_Å": {"Ni": [2.46, 2.46, 2.5, 2.5, 2.74]}, "bader_charge_e": 0.18, "largest_move_of_a_film_atom_Å": 0.24, "it_and_its_neighbours_Å": "Sb 0.00 0.00 0.49; Ni -0.21 -2.40 0.01; Ni -2.10 1.19 0.01; Ni 1.95 -1.02 -0.69; Ni 0.26 2.19 -0.69; Ni -1.92 -1.02 -1.17"}}, {"site_under_the_outermost_atoms_Å": 3.1, "the_guest_lies": "in the site", "formation_energy_eV": {"rev-vdW-DF2": 0.37, "RPBE": 0.8, "BEEF-vdW": 0.47, "r²SCAN+rVV10": 0.6, "range": "0.43 eV, 77% of their mean size", "signs": "agree"}, "energy_over_that_at_3.5_Å_eV": {"rev-vdW-DF2": 0.03, "RPBE": -0.01, "BEEF-vdW": 0.0, "r²SCAN+rVV10": -0.01, "range": "0.04 eV, of values near zero", "signs": "too near zero to tell"}, "in_rev-vdW-DF2": {"move_off_the_site_Å": 0.07, "height_over_the_clean_face's_outermost_atoms_Å": -3.02, "nearest_neighbours_Å": {"Ni": [2.44, 2.44, 2.45, 2.45, 2.5, 2.5, 2.53, 2.58, 2.7, 2.7]}, "bader_charge_e": 0.4, "largest_move_of_a_film_atom_Å": 0.24, "it_and_its_neighbours_Å": "Sb 0.00 0.00 -3.02; Ni 2.15 1.13 -2.85; Ni -2.06 -1.09 -2.27; Ni -1.99 1.15 -3.84; Ni -0.17 -2.30 -3.84; Ni 1.61 -1.33 -1.65; Ni -0.19 2.08 -1.64; Ni -0.30 -0.16 -5.52; Ni -0.29 -0.16 -0.45; Ni 0.35 2.31 -4.37; Ni 2.10 -1.02 -4.37"}}, {"site_under_the_outermost_atoms_Å": 3.5, "the_guest_lies": "in the site", "formation_energy_eV": {"rev-vdW-DF2": 0.34, "RPBE": 0.81, "BEEF-vdW": 0.47, "r²SCAN+rVV10": 0.61, "range": "0.47 eV, 84% of their mean size", "signs": "agree"}, "in_rev-vdW-DF2": {"move_off_the_site_Å": 0.21, "height_over_the_clean_face's_outermost_atoms_Å": -3.32, "nearest_neighbours_Å": {"Ni": [2.42, 2.44, 2.44, 2.46, 2.54, 2.54, 2.54, 2.58, 2.58]}, "bader_charge_e": 0.38, "largest_move_of_a_film_atom_Å": 0.4, "it_and_its_neighbours_Å": "Sb 0.00 0.00 -3.32; Ni 2.11 1.11 -3.76; Ni -2.13 1.07 -2.77; Ni -0.31 -2.36 -2.77; Ni -0.52 -0.27 -0.93; Ni -0.40 1.99 -4.85; Ni 1.41 -1.46 -4.85; Ni -2.05 -1.08 -4.37; Ni 2.03 -1.20 -2.28; Ni 0.15 2.35 -2.27"}}], "doubts": ["Some of these results are doubtful; see the notes after them."], "notes_on_the_results": {"doubts": ["The clean slab may be a magnet, as its test with spin gave no usable energy."]}, "run_times": ["rev-vdW-DF2 single points on a crystal at several volumes in VASP, 2 runs (2 to 12 atoms): 395 to 1,033 s each on 16 vCPUs (AMD EPYC).", "RPBE single points on a crystal at several volumes in VASP, 2 runs (2 to 12 atoms): 23 to 621 s each on 16 vCPUs (AMD EPYC).", "BEEF-vdW single points on a crystal at several volumes in VASP, 2 runs (2 to 12 atoms): 395 to 1,097 s each on 16 vCPUs (AMD EPYC).", "r²SCAN+rVV10 single points on a crystal at several volumes in VASP, 2 runs (2 to 12 atoms): 367 to 1,146 s each on 16 vCPUs (AMD EPYC).", "a search with the learned potential PET-MAD, 4 runs (60 atoms): 45 to 68 s each on 16 vCPUs (AMD EPYC, Intel Xeon).", "rev-vdW-DF2 relaxation of a slab in VASP, with the learned potential PET-MAD choosing the steps, 6 runs (60 atoms): 543 to 2,846 s each on 16 vCPUs (AMD EPYC).", "rev-vdW-DF2 single point on a slab in VASP, with Bader's charges by critic2, 5 runs (60 atoms): 432 to 778 s each on 16 vCPUs (AMD EPYC).", "RPBE, BEEF-vdW and r²SCAN+rVV10 single points on a slab in VASP, 4 runs (60 atoms): 2,289 to 3,459 s each on 16 vCPUs (AMD EPYC, Intel Xeon).", "rev-vdW-DF2 test for spin in VASP, 4 runs (60 atoms): 3,871 to 7,712 s each on 16 vCPUs (AMD EPYC, Intel Xeon).", "rev-vdW-DF2 relaxation of a molecule, and its single points in four functionals, in VASP, 2 runs (2 to 4 atoms): 132 to 213 s each on 16 vCPUs (AMD EPYC)."]}